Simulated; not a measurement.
{"formula": "Cd2PdPuO6", "space_group": "C2/m", "property": "refractive index and optical absorption", "method": {"name": "r²SCAN by independent particles, moved to HSE06's gap, without excitons, local fields, phonons or spin–orbit coupling", "program": "dft", "known_error": "We have no test on magnets, and in our tests on 54 other crystals with direct gaps over 1.2 eV, it missed the refractive index measured below the gap by 3% on average."}, "notes": ["Spin–orbit coupling, which is left out, splits a partly filled f shell, and may change the gap and this spectrum markedly.", "The onsets share the error of HSE06's gap. We have no test on such magnets, and in our tests on four magnetic dioxides of actinides HSE06 missed the measured gap by 0.3 eV on average.", "The remaining notes are on the crystal's structure and ground state.", "A partly filled 5f shell has several states in r²SCAN, and a calculation can end in one that is up to 0.1 eV per atom above the lowest, with another gap and another ranking of the magnetic orders.", "r²SCAN puts the filled 5f levels of plutonium too high and the empty ones too low, so the real gap may be much wider than r²SCAN's, as it was by 1.5 to 2 eV in our tests of three dioxides.", "With spin–orbit coupling a gap in r²SCAN is usually too narrow, so it needn't be nearer the real one than the gap without.", "r²SCAN can choose the wrong magnetic order, or give one to a crystal that really has none."], "caution": "Some of these results are doubtful; see the notes after them.", "values": {"refractive_index_at_long_wavelengths": 2.46, "electronic_permittivity": 6.06, "refractive_index_at_589_nm": 3.08, "refractive_index_at_589_nm_by_polarisation": {"perpendicular to the bc plane": 2.52, "along c": 3.16, "along b": 3.58}, "birefringence_at_long_wavelengths": 0.267, "birefringence_at_589_nm": 1.062, "abbe_number": null, "onset_of_direct_absorption_at_1_per_μm_eV": 2.04, "onset_above_band_gap_eV": 0.03, "onset_of_direct_absorption_at_10_per_μm_eV": 2.21, "direct_absorption_at_589_nm_per_μm": 4.3, "efficiency_of_an_ideal_solar_cell_0.5_μm_thick_by_direct_absorption_percent": 21.4}, "structure": {"cell": {"a": 10.866, "b": 5.642, "c": 5.098, "beta": 117.09}, "sites": [["Cd", "4i", 0.2426, 0, 0.682], ["Pd", "2a", 0, 0, 0], ["Pu", "2d", 0, 0.5, 0.5], ["O", "4i", 0.329, 0, 0.1593], ["O", "8j", 0.0911, 0.2374, 0.3235]], "relaxed_in": "r²SCAN", "starting_structure": "a calculated one from the Alexandria database"}, "ground_state": {"method": "r²SCAN", "program": "dft", "energy_above_hull_meV_per_atom": 84, "magnetic_order": "antiferromagnetic"}, "notes_on_the_results": {"notes": ["Every transition is moved up by 1.13 eV, which makes the least direct gap 2.04 eV, as in HSE06. The band gap in HSE06 is 2.02 eV, and without phonons nothing is absorbed between the two.", "The transition across r²SCAN's least direct gap is weak: its Kane energy 2|p|²/m is 0.10 eV, as a mean over polarisations. No transition at that point up to 3.0 eV higher has a mean Kane energy of 1 eV.", "Some polarisation reaches 1 per μm at 2.04 eV, and at 2.26 eV all of them do, a spread of 0.22 eV. The first polarisation lies at 4° from b and the last nearly perpendicular to the bc plane, 86° apart.", "Up to 9 eV, the mean ε₂, smoothed by 0.1 eV, has 5 peaks, of which the lowest in energy and the most prominent are 4.3 at 2.4 eV, 4.3 at 3.3 eV, 3.8 at 4.2 eV and 5.7 at 6.4 eV.", "Light of 589 nm lies above the direct gap, so the index there is the real part of a complex one, which we haven't tested and which can change fast with the wavelength. The mean index doesn't rise from 656 nm to 486, where it is 2.78 and 2.45, so it has no Abbe number.", "The mean indices, the absorption, its onsets and the efficiency are from n and k averaged over the three principal polarisations, whose permittivities are the eigenvalues of the complex tensor. The electronic permittivity is the mean of those eigenvalues in the static limit, and so needn't be the mean index squared. At 589 nm the three polarisations have indices of 2.52, 3.16 and 3.58, and coefficients 4πk/λ of 0.04, 0.11 and 13 per μm. The onsets that are given for single polarisations are for linear ones, which needn't be these. Where the polarisations differ much, a real film or powder can be far from their mean, depending on its grains' size and orientation.", "Sunlight (AM1.5G) offers 14.2 mA/cm² above the band gap of 2.02 eV, of which a film 500 nm thick on a mirror, with no reflection at its front, absorbs 13.5. With only the radiative loss of a perfect absorber with that gap, a film's efficiency would be 21.4%. That is as uncertain as the absorption near the edge.", "The shift exceeds the gap that it corrects, so the strength of the absorption near the edge is uncertain. Where that absorption is strong, the index is uncertain too, even at long wavelengths. In a magnet one shift for all transitions is crude, and those within an ion's own shell, which colour many such crystals, are missing. With Pu, spin–orbit coupling could lower the edge by anything from almost nothing to about 1.2 eV, and no value from this spectrum is corrected for that. If p, d or f levels of Pu form a band edge, spin–orbit coupling mixes them, which can brighten a weak or forbidden transition, though not one that parity forbids, and can shrink the spread between polarisations. r²SCAN misplaces the f levels of Pu, so the transitions from or to them are unreliable.", "The remaining notes are on the crystal's structure and ground state.", "The ground state's moments on plutonium are the spins alone, without the orbital moments that spin–orbit coupling brings. The real moments on plutonium, and their order, may be quite different, or they may vanish."]}, "run_times": {"this_property": ["HSE06 single point with band energies, 2 runs (20 atoms, 30 k-points, bands at 7 k-points, spin-polarised): 14 to 20 min each on 16 vCPUs (Intel Xeon).", "PBEsol+U single point, 2 runs (20 atoms, 12 k-points, spin-polarised): 64 to 85 s each on 4 vCPUs (Intel Xeon).", "PBEsol+U search for the lowest filling of the orbitals (20 atoms, 12 k-points, spin-polarised, light settings): 3.3 min on 4 vCPUs (Intel Xeon).", "r²SCAN single point with independent-particle optics, 2 runs (20 atoms, 160 k-points, spin-polarised): 4.3 min (1 k-point for the optics, 60 empty bands) and 37 min (94 empty bands, k·p interpolation between the k-points) on 16 vCPUs (Intel Xeon).", "Together these used 21 vCPU-hours."]}}